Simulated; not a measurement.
{"subject": "Segregation of H as an interstitial to the coincidence interface of Al3Sc(111) with N-terminated TiN(111)", "series": ["Guests as interstitials at the coincidence interface of Al3Sc(111) with N-terminated TiN(111), in which the guest changes", "H as an interstitial at the interfaces of Al3Sc (L12), in which the other material or the faces that meet changes"], "method": "Plane-wave PAW r²SCAN, at a cutoff of 510 eV, with no spin–orbit coupling, zero-point energy or entropy. The periodic cell has 156 sites and one guest for every 0.87 nm² of the interface, 10.0 Å from its images. Its size is fixed, and its second interface, whose atoms are held, is 13.0 Å away across the Al3Sc. The learned potential PET-MAD proposed forms at the interface from 58 starts. r²SCAN relaxed 6 of those forms, mostly the likeliest to be lowest. The perfect crystal, in a cell of 108 sites, was searched likewise. Throughout, the perfect crystal included, the guest is an added atom. It may prefer another sort of site, which isn't compared here. A guest beside a vacancy wasn't tried, and a large one may lie lower there. Nor was it tried on the sites of the TiN or inside that, where it may lie lower. Relaxations ran to 0.015 eV/Å, looser than the program's default, on 4 k-points with a Gaussian smearing of 0.25 eV. Each energy is a single point on 27 k-points, at a smearing of 0.15 eV, with a search for lower electronic states, extrapolated to no smearing. In those the program solves a few k-points and interpolates to the rest, which isn't its default, and the search's trials take a coarser mesh. The other cells' meshes are about as dense. The other methods are such single points on r²SCAN's lowest structures, scaled to their own volume of Al3Sc: PBEsol (480 eV, lengths × 0.9961) and RPBE (480 eV, lengths × 1.0128). Neighbours are an element's atoms up to 1.25 times as far as its nearest. A Bader charge is left out where the program warned that the basins are ill-defined. A segregation energy is a form's energy less that of the guest's lowest form in the perfect crystal, so a negative one means that the interface binds it. Whether the guest would dissolve or precipitate isn't tested.", "known_errors": "In our tests on 6 cases at interfaces, twice the area moved the lowest segregation energy by 0.04 eV on average (8% of the mean size, and at most 0.11 eV), and the change in the work of separation by 0.07 eV on average (8% of the mean size, and at most 0.18 eV). Harder searches on other potentials found a form over 0.05 eV lower, in the bulk or at the interface, in none of 20 random cases, and on the faces in 4 of 20. None of those tests had a compound wire or SiO2. An added guest in a conducting compound has many forms. ", "lab_check": "Too few measurements could be compared to pass or fail our segregation energies at interfaces. Against the only one, a loosely measured enthalpy at Al's interface with Al₂O₃, r²SCAN bound the guest too weakly, by 57% of the measured size.", "clean_interface": {"method": "r²SCAN", "surface_cells_of_wire_and_partner": [1, 4], "angle_between_their_shortest_lattice_vectors_deg": 0.0, "wire_strain_percent": 0, "partner_principal_strains_percent": [-3.4, -3.4], "wire_thickness_A": 13.0, "partner_thickness_A": 8.8, "wire_atoms_in_a_full_layer": 12, "wire_atoms_added_at_the_interface": 0, "wires_outer_layers": [{"atoms": 12, "spacing_from_the_partners_first_layer_A": 1.15}], "pairs_across_the_interface": {"Al-N": {"shortest_A": 1.98, "within_2.3_A": {"pairs_per_nm2": 31.1, "mean_A": 1.98}}, "Al-Ti": {"shortest_A": 2.95, "within_3.37_A": {"pairs_per_nm2": 31.1, "mean_A": 2.96}}, "Sc-N": {"shortest_A": 2.16, "within_2.89_A": {"pairs_per_nm2": 10.4, "mean_A": 2.16}}, "Sc-Ti": {"shortest_A": 3.1, "within_3.96_A": {"pairs_per_nm2": 10.4, "mean_A": 3.1}}}, "work_of_separation_J_m2": 4.72, "work_of_parting_one_layer_within_the_wire_J_m2": 2.67, "found_by": "learned potentials' searches over translations and the number of the wire's formula units, with the lowest forms relaxed in r²SCAN. The orientation and termination were chosen, and the interface was kept sharp."}, "in_the_perfect_crystal": [{"form": "interstitial", "r²SCAN": {"nearest_site_of_the_clean_cell_A": 1.67, "guest_to_neighbours_A": {"Al": [1.81, 1.82], "Sc": [2.07, 2.07]}, "guest_Voronoi_volume_A3": 9.4, "largest_move_of_the_host_A": 0.14, "guest_Bader_charge_e": -1.11}}, {"form": "interstitial", "r²SCAN": {"nearest_site_of_the_clean_cell_A": 1.71, "guest_to_neighbours_A": {"Al": [1.84, 1.84, 1.85], "Sc": [1.92]}, "guest_Voronoi_volume_A3": 10.1, "largest_move_of_the_host_A": 0.13, "guest_Bader_charge_e": -1.16, "above_the_lowest_eV": 0.0}}], "at_the_interface": [{"form": "interstitial, 1.2 Å from the plane", "such_places_per_nm2": 3.46, "r²SCAN": {"nearest_site_of_the_clean_cell_A": 1.75, "guest_to_neighbours_A": {"Al": [1.83, 1.83, 1.83], "Sc": [1.84], "N": [2.42, 2.42, 2.42]}, "guest_Voronoi_volume_A3": 9.3, "largest_move_of_the_host_A": 0.09, "guest_Bader_charge_e": -0.99, "segregation_energy_eV": -0.9}}, {"form": "interstitial, 1.3 Å from the plane", "such_places_per_nm2": 10.37, "r²SCAN": {"nearest_site_of_the_clean_cell_A": 1.67, "guest_to_neighbours_A": {"Al": [1.83, 1.83, 1.83], "Sc": [1.92], "N": [2.38, 2.63, 2.63]}, "guest_Voronoi_volume_A3": 9.6, "largest_move_of_the_host_A": 0.18, "segregation_energy_eV": -0.54}}, {"form": "interstitial, 1.8 Å from the plane", "such_places_per_nm2": 20.74, "r²SCAN": {"nearest_site_of_the_clean_cell_A": 1.58, "guest_to_neighbours_A": {"Al": [1.78, 1.79], "Sc": [2.09, 2.1]}, "guest_Voronoi_volume_A3": 9.7, "largest_move_of_the_host_A": 0.22, "segregation_energy_eV": -0.25}}, {"form": "interstitial, 2.7 Å from the plane", "such_places_per_nm2": 3.46, "r²SCAN": {"nearest_site_of_the_clean_cell_A": 1.7, "guest_to_neighbours_A": {"Al": [1.83, 1.83, 1.83], "Sc": [1.92]}, "guest_Voronoi_volume_A3": 9.9, "largest_move_of_the_host_A": 0.14, "segregation_energy_eV": -0.24}}, {"form": "interstitial, 2.1 Å from the plane", "such_places_per_nm2": 10.37, "r²SCAN": {"nearest_site_of_the_clean_cell_A": 1.81, "guest_to_neighbours_A": {"Al": [1.9, 1.91], "Sc": [2.0, 2.04]}, "guest_Voronoi_volume_A3": 9.1, "largest_move_of_the_host_A": 0.1, "segregation_energy_eV": -0.19}}, {"form": "interstitial, 3.7 Å from the plane", "such_places_per_nm2": 10.37, "r²SCAN": {"nearest_site_of_the_clean_cell_A": 1.71, "guest_to_neighbours_A": {"Al": [1.83, 1.85, 1.86], "Sc": [1.93]}, "guest_Voronoi_volume_A3": 10.2, "largest_move_of_the_host_A": 0.14, "segregation_energy_eV": -0.02}}], "lowest_form": {"segregation_energy_eV": {"r²SCAN": -0.9, "PBEsol": -0.77, "RPBE": -0.78}, "agreement": "The methods agree on the sign. In r²SCAN, PBEsol and RPBE the interface binds the guest. They span 0.13 eV, or 14% of the largest."}, "cohesion": {"method": "The cell is parted between its two materials by 13 Å of vacuum, with a dipole correction, and relaxed. The change in the work of separation is the guest's energy on the faces less that in its lowest form at the interface (Rice and Wang's measure), so a positive one strengthens it and a negative one embrittles it. This is ideal brittle parting, with no plasticity, and it matters only as far as the guest gathers there. r²SCAN relaxed 4 of the potential's forms on the faces. The two materials stay joined at the cell's second interface.", "lab_check": "This sort missed its lab check, of the sign of a guest's effect on adhesion. With the guest in the lowest form that counted on either face, r²SCAN (in some cases r²SCAN+rVV10) had the right sign in 12 of 13 cases where it lowers a measured adhesion, and in 6 of 11 where it raises one (3 of 11 before we found values on oxides' faces unsound, and stopped counting them). With the guest kept on the wire's face those were 9 of 13 and 9 of 11. Most of the measurements are loose, and a bare face can be far more reactive than a real one.", "doubts": ["Some of these results are doubtful; see the notes after them."], "with_the_guest_on_the_face_of_the_wire": {"form": "added, 0.8 Å beyond the outermost plane of the face of Al3Sc", "r²SCAN": {"guest_to_neighbours_A": {"Al": [1.88, 1.89], "Sc": [2.02]}, "largest_move_of_the_host_A": 0.09, "guest_Bader_charge_e": -0.92, "change_in_work_function_eV": -0.06, "segregation_energy_eV": -1.25}, "change_in_work_of_separation_eV_per_guest": {"r²SCAN": -0.36, "PBEsol": -0.36, "RPBE": -0.37}, "at_this_coverage": {"r²SCAN": {"J_m2": -0.07, "percent_of_the_clean_work": -1.4}}, "agreement": "The methods agree on the sign. In r²SCAN, PBEsol and RPBE it lowers the work of this parting, which isn't the easiest. They span 0.01 eV, or 3% of the largest."}, "with_the_guest_on_the_face_of_the_other_material": {"form": "added, 1.1 Å beyond the outermost plane of the face of TiN", "r²SCAN": {"guest_to_neighbours_A": {"N": [1.02]}, "largest_move_of_the_host_A": 0.08, "guest_Bader_charge_e": 0.46, "change_in_work_function_eV": -0.7, "segregation_energy_eV": -2.26}, "change_in_work_of_separation_eV_per_guest": {"r²SCAN": -1.36, "PBEsol": -1.51, "RPBE": -1.34}, "at_this_coverage": {"r²SCAN": {"J_m2": -0.25, "percent_of_the_clean_work": -5.3}}, "agreement": "The methods agree on the sign. In r²SCAN, PBEsol and RPBE it lowers the work of separation of the interface. They span 0.17 eV, or 11% of the largest."}, "notes_on_the_results": {"doubts": ["The clean Al3Sc parts more easily within itself, so this isn't where the joint would break, and its own atoms may also gain by staying on the other face."]}}, "structure": {"about": "The lowest form at the interface, relaxed in r²SCAN, in Å, from the guest outwards. The interface is normal to z.", "cell": [[8.669, 5.005, 0.0], [-8.669, 5.005, 0.0], [2.89, -1.668, 21.847]], "atoms": "H 0.00 0.00 0.00; Al -1.46 0.84 0.71; Al 0.00 -1.69 0.71; Al 1.46 0.84 0.71; Sc 0.00 0.00 -1.84; N -1.41 -0.82 1.79; N 0.00 1.63 1.79; N 1.41 -0.82 1.79; Ti 0.00 0.00 3.14; Al -1.45 2.49 -1.76; Al -1.43 -2.51 -1.76; Al -2.88 0.01 -1.76; Al 1.45 2.49 -1.76; Al 2.89 0.01 -1.76; Al 1.43 -2.51 -1.76; Sc -2.90 -1.67 0.51; Sc 0.00 3.35 0.51; Sc 2.90 -1.67 0.51; N 0.00 -3.35 1.71; N -2.91 1.68 1.71; N 2.91 1.68 1.71; Ti -1.43 2.51 3.13; Ti 1.43 2.51 3.13; Ti 2.89 -0.01 3.13; Ti -2.89 -0.01 3.13; Ti 1.45 -2.50 3.13; Ti -1.45 -2.50 3.13; Al -1.45 -0.84 -4.16; Al 1.45 -0.84 -4.16; Al 0.00 1.68 -4.16; Al -4.38 0.81 0.70; Al 1.49 -4.20 0.70; Al 4.39 0.81 0.70; N -1.45 0.83 4.36; N 1.45 0.83 4.36; N 0.00 -1.67 4.36; N -4.37 -0.81 1.83; N 2.89 -3.37 1.83; N 4.37 -0.81 1.83; Al -4.32 2.49 -1.76; Sc -2.89 1.67 -4.12; Sc 0.00 -3.33 -4.11; Sc 2.89 1.67 -4.12; Al 4.33 2.49 -1.77; N 0.00 3.34 4.35; N -2.89 -1.67 4.35; N 2.89 -1.67 4.35; Ti 0.00 1.66 5.60; Ti -1.44 -0.83 5.60; Ti 1.44 -0.83 5.60; Ti -4.33 -2.50 3.13; Ti 4.33 -2.50 3.13; Sc -5.78 0.00 -1.75; Al -5.78 -1.61 0.70; Al 5.78 -1.61 0.70; Sc 5.78 0.00 -1.75; Al -1.45 4.18 -4.14; Al -4.34 -0.83 -4.14; Al 4.34 -0.83 -4.14; N -4.33 0.83 4.36; N 2.89 3.33 4.37; N 4.33 0.83 4.37; N -1.44 -4.17 4.37; N 1.44 -4.17 4.37; N 5.78 1.63 1.83; Ti -2.89 1.67 5.61; Ti 2.89 1.67 5.61; Ti 0.00 -3.34 5.61; Ti -5.78 0.00 3.16; Ti 5.78 0.00 3.16; Al -1.44 0.83 -6.50; Al 0.00 -1.67 -6.50; Al 1.45 0.83 -6.50; N 0.00 0.00 6.87; Ti 1.44 4.17 5.61; Ti -4.33 -0.84 5.61; Ti -2.89 -3.34 5.61; Ti 4.33 -0.84 5.61; Ti 2.89 -3.34 5.61; Al 7.18 0.81 0.70; Al -5.78 1.66 -4.14; Al 5.78 1.66 -4.14; Sc 0.00 3.34 -6.52; Sc -2.89 -1.67 -6.52; Sc 2.89 -1.67 -6.52; N -1.45 2.50 6.85; N 1.45 2.50 6.85; N -2.89 0.00 6.85; N -1.44 -2.51 6.85; N 2.89 0.00 6.85; N 5.78 -1.68 4.37; N 1.44 -2.51 6.85; N -7.19 -0.82 1.83; N 7.19 -0.82 1.83; Al -2.89 3.34 -6.49; Al 4.34 0.83 -6.49; Al -4.34 0.83 -6.50; Ti -1.44 0.83 8.09; Ti 1.44 0.83 8.09; Ti 0.00 -1.66 8.09; Al -7.22 -0.83 -4.14; N 4.33 2.50 6.85; N 0.00 -5.00 6.85; N 4.34 -2.51 6.85; Ti 0.00 3.33 8.05; Ti -2.89 -1.67 8.05; Ti 2.89 -1.67 8.05; Al -8.67 0.01 -1.77; Al -5.78 -1.66 -6.49; Sc 0.00 0.00 -8.88; N -5.78 0.00 6.87; N 5.78 0.00 6.87; Ti 7.23 -0.84 5.61; Ti -4.34 0.83 8.09; Ti 4.34 0.83 8.09; Ti 1.45 -4.18 8.09; Ti 8.67 -0.01 3.13; Al -1.44 2.51 -8.87; Al 1.45 -2.50 -8.87; Al -2.89 -0.01 -8.87; Al 2.89 -0.01 -8.87; Al 1.44 2.51 -8.87; Al -1.45 -2.50 -8.87; N 0.00 1.70 9.39; N -1.47 -0.86 9.39; N 1.48 -0.86 9.39; Al -7.22 0.83 -6.50; Al 7.22 0.83 -6.50; Ti -5.78 -1.66 8.09; Ti 5.78 -1.66 8.09; N -2.89 1.66 9.53; N 2.89 1.66 9.53; N 0.00 -3.34 9.53; Al 0.00 4.99 -8.87; Al -4.33 -2.50 -8.86; Al -4.34 2.51 -8.87; N 1.41 4.15 9.39; N -4.30 -0.86 9.39; N 4.30 -0.86 9.39; N -2.89 -3.31 9.39; N 2.89 -3.31 9.39; Sc 5.78 0.00 -8.88; Sc -5.78 0.00 -8.88; Sc 0.00 0.00 10.71; Ti 7.22 0.83 8.09; Al -1.40 2.52 10.52; Al 1.40 2.52 10.52; Al -2.89 -0.06 10.52; Al 2.89 -0.06 10.52; Al -1.49 -2.48 10.52; Al 1.49 -2.48 10.52; Al -4.29 -2.48 10.52; Al 4.29 -2.48 10.52; N 7.25 -0.86 9.39; Sc -5.78 0.00 10.71; Sc 5.78 0.00 10.71; Al 8.67 -0.06 10.52"}, "run_times": ["relaxations with the learned potential PET-MAD, which propose the guest's sites, 3 runs (108 to 156 atoms): 119 to 180 s each on 16 vCPUs (AMD EPYC).", "r²SCAN relaxation, 18 runs (108 to 157 atoms): 79 to 407 s each on 8 vCPUs (AMD EPYC, Intel Xeon).", "r²SCAN single point, with a search for lower electronic states, in the DFT code, 3 runs (108 to 109 atoms): 247 to 416 s each on 8 vCPUs (AMD EPYC).", "PBEsol stresses of the perfect crystal, for its lattice, in the DFT code (4 atoms): 5 s on 16 vCPUs (AMD EPYC).", "PBEsol single point, with a search for lower electronic states, in the DFT code, 2 runs (108 to 109 atoms): 119 to 137 s each on 8 vCPUs (AMD EPYC).", "RPBE stresses of the perfect crystal, for its lattice, in the DFT code (4 atoms): 5 s on 16 vCPUs (AMD EPYC).", "RPBE single point, with a search for lower electronic states, in the DFT code, 2 runs (108 to 109 atoms): 141 to 166 s each on 8 vCPUs (AMD EPYC).", "r²SCAN single point, with a search for lower electronic states, in the DFT code, 8 runs (156 to 157 atoms): 330 to 1,067 s each on 16 vCPUs (AMD EPYC, Intel Xeon).", "PBEsol single point, with a search for lower electronic states, in the DFT code (157 atoms): 247 s on 16 vCPUs (Intel Xeon).", "PBEsol single point, with a search for lower electronic states, in the DFT code, 5 runs (156 to 157 atoms): 19 to 30 s each on one H200.", "RPBE single point, with a search for lower electronic states, in the DFT code (157 atoms): 362 s on 16 vCPUs (AMD EPYC).", "RPBE single point, with a search for lower electronic states, in the DFT code, 5 runs (156 to 157 atoms): 25 to 43 s each on one H200.", "r²SCAN single point, with a search for lower electronic states, in the DFT code, 3 runs (157 atoms): 46 to 70 s each on one H200."]}